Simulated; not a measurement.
{"formula": "NaFe4Sb12", "space_group": "Im-3", "property": "relaxed structure and formation energy", "method": {"name": "r²SCAN", "program": "dft", "known_error": "On magnetic metals in our tests, it missed measured formation enthalpies by 0.08 eV per atom and volumes by 2% on average. Its competing phases and elements may have used any of our builds. Put on one zero, their energies agreed within 0.13 meV per atom in nine of ten, but about one magnetic run in fifty ended in another state."}, "notes": ["A learned potential took the relaxation's first steps, and DFT finished it. No distortion of lower symmetry was looked for, except any that an order of spins or orbitals brings, so the crystal may be unstable against one.", "The values with spin–orbit coupling rest on a further run, with no atom moved and the spins started along c. All the others leave it out.", "The hull is built from a list of measured and predicted phases of these elements, in the same method. Most of those were relaxed by a learned potential and then loosely by DFT, which in a few left the potential's cell as it was.", "In our tests the cohesive energies of 22 transition metals missed by 0.4 eV per atom on average, and a compound carries its elements' errors in proportion.", "The states at the Fermi level are averaged over about 0.1 eV.", "Our list of phases has no other structure of this formula, so none was compared.", "r²SCAN puts the magnetic metals Cr, Fe and Co too low in energy beside many of their compounds, so one that has been made can seem unstable, most of all where that element is among its competing phases. In our tests, the formation energies of CoSb, Co₂P, Zr₂Co, HfCo₂, FeGe, FeSi and Cr₃Si lay about 0.1 to 0.2 eV per atom above measured ones, but those of Pt's alloys with Cr or Fe (CrPt₃, FePt, FePt₃ and Fe₃Pt) lay about as far below.", "r²SCAN can give a metal moments that are too large, or that the real one lacks, and can choose the wrong order."], "structure": {"cell": {"a": 9.22}, "sites": [["Na", "2a", 0, 0, 0], ["Fe", "8c", 0.25, 0.25, 0.25], ["Sb", "24g", 0, 0.1587, 0.3376]], "relaxed_in": "r²SCAN", "before_relaxation": {"source": "a calculated one from the Materials Project", "space_group": "Im-3", "cell": {"a": 9.182}, "sites": [["Na", "2a", 0, 0, 0], ["Fe", "8c", 0.25, 0.25, 0.25], ["Sb", "24g", 0, 0.1592, 0.3358]]}}, "values": {"formation_energy_eV_per_atom": -0.016, "energy_above_hull_meV_per_atom": 37, "cohesive_energy_eV_per_atom": 2.97, "band_gap_eV": 0.0, "states_at_fermi_level_per_eV_per_atom": 0.35, "unenhanced_sommerfeld_coefficient_mJ_per_K2_per_mol_of_atoms": 0.82, "density_g_per_cm3": 7.23, "volume_Å3_per_atom": 23.05, "magnetic_order": "antiferromagnetic", "kind_of_order_is_decided_in_this_method": true, "net_moment_μB_per_formula_unit": 0.0, "formation_energy_with_spin_orbit_eV_per_atom": -0.013, "band_gap_with_spin_orbit_eV": 0.0, "states_at_fermi_level_with_spin_orbit_per_eV_per_atom": 0.36, "dimensions_of_bonding": 3, "is_polar": false, "nearest_neighbours_Å": {"Fe–Sb": 2.58, "Na–Sb": 3.44}, "neighbours": {"Na": "12 Sb at 3.44 Å [distorted icosahedron]", "Fe": "6 Sb at 2.58 Å [octahedron, angles 85 to 95°]", "Sb": "2 Fe at 2.58 Å (126° apart), 2 Sb at 2.93 and 3.00 Å and 1 Na at 3.44 Å"}, "shortest_distances_of_other_pairs_Å": {"Na–Fe": 3.99}, "lowest_mixture_of_other_formulas": [{"formula": "Sb", "share_of_atoms": 0.647}, {"formula": "Fe", "share_of_atoms": 0.235}, {"formula": "NaSb", "space_group": "P2_1/c", "share_of_atoms": 0.118, "formation_energy_eV_per_atom": -0.456, "structure_is_from": "the Materials Project"}], "energy_above_that_mixture_meV_per_atom": 37}, "measured": ["The measured magnetic order is ferromagnetic, at 1.8 K, by magnetisation measurements, on a polycrystal (Leithe-Jasper et al., Physical Review Letters, 2003).", "The measured Curie temperature is about 85 K, by magnetisation measurements, on a polycrystal (Leithe-Jasper et al., Physical Review Letters, 2003).", "The measured bulk modulus is 94 ± 7 GPa, at room temperature, by x-ray diffraction under pressure, on a powder (de Abrantes et al., arXiv:2203.14821, 2022).", "The measured Sommerfeld coefficient is 145 mJ/K² per mole of formula units, below 14 K, from the heat capacity, on a polycrystal (Leithe-Jasper et al., Physical Review Letters, 2003).", "A real order can be non-collinear, or repeat over a longer distance than any of the few arrangements that are calculated.", "Measured: Sommerfeld coefficient 8.53 mJ/(K² mol of atoms) (below 14 K, from the heat capacity, on a polycrystal)."], "notes_on_the_results": {"notes": ["The formation energy is relative to bcc Na, ferromagnetic bcc Fe and rhombohedral Sb.", "The relaxed crystal is itself among the listed phases, one from the Materials Project, and the Materials Project or the COD lists a sample in its space group."]}, "run_times": {"relaxation_and_ground_state": ["r²SCAN single point, 6 runs (17 atoms): from 11 s (5×5×5 k-mesh, light settings) to 26 s (108 k-points, spin-polarised, light settings) on 4 vCPUs (AMD EPYC), summing to 2.0 min.", "r²SCAN single point, 13 runs (spin-polarised): from 9 s (17 atoms, 5×5×5 k-mesh, light settings) to 44 s (34 atoms, 128 k-points) on 16 vCPUs (AMD EPYC), summing to 5.1 min.", "r²SCAN relaxation, 5 runs (spin-polarised): from 15 s (17 atoms, 5×5×5 k-mesh, 5 steps) to 40 s (34 atoms, 54 k-points, 6 steps) on 16 vCPUs (AMD EPYC), summing to 2.2 min.", "r²SCAN single point with band energies (34 atoms, 128 k-points, bands at 32 k-points, spin-polarised): 74 s on 16 vCPUs (AMD EPYC).", "r²SCAN single point with density of states (34 atoms, 32 k-points, 256-point k-mesh for the density of states, spin-polarised): 30 s on 16 vCPUs (AMD EPYC).", "r²SCAN+SOC single point with density of states (34 atoms, 32 k-points, 256-point k-mesh for the density of states): 4.6 min on 16 vCPUs (AMD EPYC).", "Together these used 3.8 vCPU-hours."]}}